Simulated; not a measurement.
{"formula": "Mg2Co3P", "space_group": "P6_3/mmc", "property": "magnetic ground state among collinear orders", "method": {"name": "r²SCAN", "program": "dft", "known_error": "On metals of V to Ni other than oxides and halides in our tests, it told rightly whether a magnet has a net moment or is an antiferromagnet in 82 of 96, made strong magnets' net moments 14% too large on average, and gave moments to 13 of 22 that have no magnetic order. Its competing phases and elements may have used any of our builds. Put on one zero, their energies agreed within 0.13 meV per atom in nine of ten, but about one magnetic run in fifty ended in another state."}, "notes": ["The moments are spins alone, and a site's is that within a sphere whose radius is about 0.4 of its atom's shortest bond.", "r²SCAN puts the magnetic metals Cr, Fe and Co too low in energy beside many of their compounds, so one that has been made can seem unstable, most of all where that element is among its competing phases.", "Plain r²SCAN's moments in the antiferromagnetic metals that we tested were about right where the measured ones are large, but 1 to 2 μB too high where those are about 2 μB or less. Plain r²SCAN also gives moments, small or large, to many metals that have no magnetic order."], "caution": "Some of these results are doubtful; see the notes after them.", "structure": {"cell": {"a": 4.876, "c": 7.546}, "sites": [["Mg", "4f", "1/3", "2/3", 0.0647], ["Co", "6h", 0.8292, 0.6584, 0.25], ["P", "2a", 0, 0, 0]], "relaxed_in": "r²SCAN", "starting_structure": "a calculated one from the Open Quantum Materials Database"}, "values": {"magnetic_order": "antiferromagnetic", "kind_of_order_is_decided_in_this_method": true, "net_moment_μB_per_formula_unit": 0.0, "site_moments_μB": {"Co": [1.58, -1.58]}, "list_of_orders": [{"order": "the ground state's order (spins opposed in none of the Co–Co pairs at 2.38 Å, none at 2.50 Å and all at 4.06 Å)", "energy_meV_per_magnetic_atom": -48}, {"order": "spins opposed in none of the Co–Co pairs at 2.38 Å, none at 2.50 Å and half at 4.06 Å", "energy_meV_per_magnetic_atom": -22}, {"order": "spins opposed in none of the Co–Co pairs at 2.38 Å, 2/3 at 2.50 Å and 1/3 at 4.06 Å", "energy_meV_per_magnetic_atom": -8.1}, {"order": "parallel spins", "energy_meV_per_magnetic_atom": 0}]}, "ground_state": {"method": "r²SCAN", "program": "dft", "energy_above_hull_meV_per_atom": 71}, "notes_on_the_results": {"notes": ["By their coarse meshes of k-points, the list's energies can be several meV off.", "Spins are parallel out to 2.50 Å, and opposed in all of the Co–Co pairs at 4.04 Å and in none at 4.22 Å. The spins form alternating (001) layers, 3.8 Å apart.", "This is the lowest state found from 14 collinear starts. The list's distances and energies, per Co, are from rougher runs with fewer k-points, on the structure relaxed from parallel spins. With the two compared states relaxed and with the full k-points, this state lies 48 meV per Co below parallel spins. The list leaves out further states, from +8.0 up."]}}